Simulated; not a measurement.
{"formula": "C6H19N4O7P", "space_group": "P2_1", "property": "band gap", "method": {"name": "HSE06, without phonons or spin–orbit coupling, but for the values that name the coupling", "program": "dft", "known_error": "In our tests on crystals of molecules or rare-gas atoms, HSE06's gap was 2 to 4.6 eV narrower than our G₀W₀'s and 3.8 narrower than one measured band gap, though 0.3 above one edge of absorption."}, "notes": ["Coordinates of k are in the reciprocal axes of the conventional cell."], "values": {"band_gap_eV": 6.81, "gap_type": "indirect, but nearly direct", "valence_top_at": "Γ", "conduction_bottom_at": "zone-boundary point k = (0, 0, 0.5)", "least_direct_gap_eV": 6.83, "least_direct_gap_at": "Γ", "band_gap_with_spin_orbit_eV": 6.81}, "structure": {"cell": {"a": 7.228, "b": 7.913, "c": 10.439, "beta": 97.53}, "sites": [["C", "2a", 0.0576, 0, 0.4598], ["C", "2a", 0.1175, 0.8129, 0.274], ["C", "2a", 0.1649, 0.6692, 0.6904], ["C", "2a", 0.1983, 0.8885, 0.4031], ["C", "2a", 0.2617, 0.714, 0.2099], ["C", "2a", 0.305, 0.5426, 0.2745], ["H", "2a", 0.0023, 0.2314, 0.7158], ["H", "2a", 0.0687, 0.6156, 0.058], ["H", "2a", 0.0656, 0.9145, 0.2077], ["H", "2a", 0.0655, 0.427, 0.5255], ["H", "2a", 0.0782, 0.8757, 0.7854], ["H", "2a", 0.1044, 0.2294, 0.3668], ["H", "2a", 0.1196, 0.0485, 0.5536], ["H", "2a", 0.1635, 0.8055, 0.0282], ["H", "2a", 0.2461, 0.7898, 0.4729], ["H", "2a", 0.2915, 0.2653, 0.1894], ["H", "2a", 0.2942, 0.6265, 0.0292], ["H", "2a", 0.3027, 0.4638, 0.6221], ["H", "2a", 0.3206, 0.9655, 0.3907], ["H", "2a", 0.3172, 0.8372, 0.8106], ["H", "2a", 0.3859, 0.3742, 0.959], ["H", "2a", 0.3916, 0.786, 0.2142], ["H", "2a", 0.4085, 0.3522, 0.46], ["H", "2a", 0.4313, 0.5951, 0.736], ["H", "2a", 0.4297, 0.2, 0.5611], ["P", "2a", 0.3184, 0.1162, 0.0101], ["O", "2a", 0.1381, 0.0195, 0.9882], ["O", "2a", 0.1931, 0.4233, 0.2377], ["O", "2a", 0.2904, 0.2847, 0.9301], ["O", "2a", 0.3434, 0.2848, 0.5189], ["O", "2a", 0.3676, 0.1706, 0.1578], ["O", "2a", 0.4427, 0.5308, 0.3599], ["O", "2a", 0.4867, 0.0183, 0.9788], ["N", "2a", -0.0028, 0.6432, 0.6238], ["N", "2a", 0.1912, 0.6877, 0.0713], ["N", "2a", 0.1883, 0.8023, 0.7702], ["N", "2a", 0.3095, 0.5696, 0.6788]], "relaxed_in": "r²SCAN+rVV10", "starting_structure": "a measured one from the Crystallography Open Database"}, "ground_state": {"method": "r²SCAN+rVV10", "program": "dft", "energy_above_hull_meV_per_atom": 80, "band_gap_eV": 5.61, "magnetic_order": "none"}, "notes_on_the_results": {"notes": ["Spin–orbit coupling doesn't change the gap in r²SCAN on this structure, and so is taken not to change HSE06's."]}, "run_times": {"this_property": ["HSE06 single point with band energies (74 atoms, 12 k-points, bands at 7 k-points): 91 s on 16 vCPUs (Intel Xeon).", "r²SCAN single point, 2 runs (74 atoms): 12 s (24 k-points) and 35 s (72 k-points) on 16 vCPUs (Intel Xeon).", "r²SCAN single point with band energies, 2 runs (74 atoms, 24 k-points): 41 s (bands at 69 k-points) and 57 s (bands at 37 k-points) on 16 vCPUs.", "r²SCAN+SOC single point with band energies (74 atoms, 24 k-points, with a search for the band edges over many further k-points): 5.4 min on 16 vCPUs (Intel Xeon).", "Together these used 2.5 vCPU-hours.", "Of these, the runs added for a study of the band edges with spin–orbit coupling (methods run: r²SCAN, r²SCAN+SOC) used 2.1 vCPU-hours.", "A calculation may also rest on runs that weren't added for it."]}}